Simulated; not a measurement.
{"formula": "CsCl", "space_group": "Pm-3m", "property": "relaxed structure and ground state", "method": {"name": "optB86b-vdW", "program": "VASP 6.6.1", "in_general": "The crystal is relaxed with density functional theory in VASP, a plane-wave PAW code, using optB86b-vdW, a nonlocal van der Waals functional, with spin. DFT starts from a learned potential's guess (PET-MAD or PET-OMat) where that lies near the starting structure, and from the starting structure too where the guess goes far. A few collinear magnetic orders are tried wherever a moment survives, and the relaxation keeps the starting symmetry unless such an order lowers it. All this is at 0 K, for perfectly ordered crystals, without zero-point energy, spin–orbit coupling or a Hubbard U. VASP gives the energies, forces and stresses, and our own optimiser moves the atoms and the cell, with the stress corrected for the finite cutoff."}, "values": {"volume_Å3_per_atom": 34.18, "density_g_per_cm3": 4.09, "formation_energy_eV_per_atom": -2.208, "band_gap_eV": 5.34, "least_direct_gap_eV": 5.34, "magnetic_order": "none"}, "structure": {"cell": {"a": 4.089}, "sites": [["Cs", "1a", 0, 0, 0], ["Cl", "1b", 0.5, 0.5, 0.5]], "relaxed_in": "optB86b-vdW", "starting_structure": "a measured one from the Crystallography Open Database", "before_relaxation": {"space_group": "Pm-3m", "cell": {"a": 4.115}, "sites": [["Cs", "1a", 0, 0, 0], ["Cl", "1b", 0.5, 0.5, 0.5]]}}, "measured": ["Measured at an unlisted temperature: a = 4.123 Å (Wyckoff, Crystal Structures, volume 1, 1963; COD 9008789). The relaxed volume is 2.5% smaller.", "The calculation began from the structure of COD 9009743 (the Crystallography Open Database).", "That cell is probably in kX units, and so 0.2% too short, which makes its volume 0.6% too small."], "notes_on_the_results": {"notes": ["Relaxed CsCl: space group Pm-3m, 2 atoms in the primitive cell, 34.18 Å³ per atom, 4.09 g/cm³", "Neighbours: Cs has 8 Cl at 3.54 Å [CsCl₈ cube]. Cl has 8 Cs at 3.54 Å.", "Formation energy: −2.208 eV per atom, from bcc Cs (space group Im-3m) and Cl₂ molecules.", "Magnetism: no moments survive from a start with parallel spins.", "Band gap (optB86b-vdW): 5.34 eV, direct, at Γ."]}, "run_times": {"this_calculation": ["VASP, optB86b-vdW single point, 2 runs (2 atoms): 10 s (54 k-points, spin-polarised, light settings) and 12 s (250 k-points) on 16 vCPUs (AMD EPYC).", "The learned potential PET-OMat, finite-difference Hessian to precondition DFT's relaxation (2 atoms): 11 s on 4 vCPUs (AMD EPYC).", "VASP, optB86b-vdW relaxation (2 atoms, 54 k-points, 4 steps): 24 s on 16 vCPUs (AMD EPYC).", "VASP, optB86b-vdW single point with band energies (2 atoms, 128 k-points, bands at 50 k-points): 15 s on 16 vCPUs (AMD EPYC).", "Together these used 17 vCPU-minutes."]}}